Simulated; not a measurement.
{"formula": "KNbO(P2O7)", "space_group": "P2_1/c", "property": "elastic stiffness", "method": {"name": "r²SCAN, from the stresses under strains of about 1% with the atoms relaxed, at 0 K", "program": "dft", "known_error": "In our tests of r²SCAN on semiconductors and insulators without moments, the bulk modulus was typically 6% from the measured one (167 crystals), and the shear modulus 4%, mostly too high (57)."}, "notes": ["The constants are the independent ones, in Voigt's notation, with x along a and y in the plane of a and b.", "The first three moduli are a polycrystal's, as Hill's means of Reuss's and Voigt's bounds, and they give the sound speeds and the Debye temperature. The hydrostatic bulk modulus is a single crystal's, in the limit of zero pressure. The minimum conductivity is Cahill's estimate of what vibrations alone would carry in the same solid fully disordered, at high temperature, and isn't the crystal's.", "An elastically stable crystal can still have unstable vibrations.", "The remaining notes are on the crystal's structure and ground state.", "A real form can lie above another if it is made at high pressure or temperature. DFT can also misrank two forms, as r²SCAN puts rutile above anatase, and hcp Co above bcc.", "In a wide-gap oxide of Ti, V, Nb, Ta, Mo or W, the gap in r²SCAN is typically 0 to 15% below the measured edge of absorption, by our tests."], "caution": "Some of these results are doubtful; see the notes after them.", "values": {"bulk_modulus_GPa": 32.7, "shear_modulus_GPa": 19.4, "young_modulus_GPa": 48.6, "poisson_ratio": 0.25, "elastically_stable": true, "elastic_constants_GPa": {"C11": 80.5, "C12": 14.7, "C13": 16.5, "C22": 80.6, "C23": 23.7, "C33": 42.0, "C44": 16.5, "C55": 12.2, "C66": 33.8, "C15": 4.6, "C25": -2.3, "C35": -8.3, "C46": -0.2}, "density_g_per_cm3": 2.97, "hydrostatic_bulk_modulus_GPa": 30.6, "bulk_modulus_bounds_GPa": [30.6, 34.8], "shear_modulus_bounds_GPa": [16.4, 22.4], "universal_anisotropy_index": 2.0, "bulk_over_shear_modulus": 1.69, "young_moduli_along_x_y_z_GPa": [68.0, 66.5, 27.1], "linear_compressibilities_along_x_y_z_per_TPa": [6.46, 5.51, 20.7], "longitudinal_sound_speed_km_per_s": 4.44, "transverse_sound_speed_km_per_s": 2.56, "mean_sound_speed_km_per_s": 2.84, "debye_temperature_K": 343, "minimum_lattice_thermal_conductivity_W_per_m_K": 0.87}, "structure": {"cell": {"a": 5.174, "b": 11.831, "c": 12.78, "beta": 113.04}, "sites": [["K", "4e", 0.1742, 0.1351, 0.4447], ["Nb", "4e", 0.4124, 0.1229, 0.1701], ["P", "4e", 0.1086, 0.6898, 0.8506], ["P", "4e", 0.1131, 0.0626, 0.8637], ["O", "4e", 0.0611, 0.1724, 0.7848], ["O", "4e", 0.0636, 0.2186, 0.1203], ["O", "4e", 0.1344, 0.5835, 0.9145], ["O", "4e", 0.177, 0.517, 0.6543], ["O", "4e", 0.2622, 0.5239, 0.3179], ["O", "4e", 0.2805, 0.1046, 0.9806], ["O", "4e", 0.3903, 0.7411, 0.8622], ["O", "4e", 0.4833, 0.6443, 0.186]], "relaxed_in": "r²SCAN", "starting_structure": "a measured one from the Crystallography Open Database"}, "ground_state": {"method": "r²SCAN", "program": "dft", "energy_above_hull_meV_per_atom": 8, "magnetic_order": "none"}, "notes_on_the_results": {"notes": ["The crystal is so anisotropic that its polycrystal's shear modulus, and what follows from that, is only a rough guide.", "The remaining notes are on the crystal's structure and ground state.", "The crystal lies 8 meV per atom above another structure of this formula, one from OQMD in space group C2/m."]}, "run_times": {"this_property": ["r²SCAN relaxation in a fixed cell for the elastic constants, 9 runs (48 atoms, 36 k-points): from 57 s (6 steps) to 3.2 min (9 steps) on 16 vCPUs (Intel Xeon), summing to 15 min."]}}